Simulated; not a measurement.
{"formula": "BaSb2Se4", "space_group": "P2_1/c", "property": "point defect", "of": {"defect": "F on Se's site", "site": ["Se", "4e", 0.2321, 0.1553, 0.5717]}, "method": {"name": "HSE06 supercell at one k-point, with the atoms held where r²SCAN+rVV10 left them after a search in PBEsol, and corrected for its size", "program": "VASP 6.6.1, with our DFT code for the band gap and the permittivities, and pydefect 0.10.1 for the correction"}, "notes": ["Only the nearest neighbours are listed, so longer bonds may be left out.", "The remaining notes are on the crystal's structure and ground state.", "The gap in r²SCAN+rVV10 is typically 20 to 30% too narrow, by our tests."], "values": {"host_band_gap_eV": 1.64, "stable_charges": [1, -1], "transition_levels": [{"charges": "+1/-1", "above_valence_band_eV": 0.93, "below_conduction_band_eV": 0.71}]}, "structure": {"cell": {"a": 8.572, "b": 20.863, "c": 12.495, "beta": 132.21}, "sites": [["Ba", "4e", 0.1572, 0.1913, 0.1053], ["Ba", "4e", 0.3378, 0.7039, 0.8951], ["Sb", "4e", 0.0106, 0.5058, 0.3551], ["Sb", "4e", 0.1611, 0.6224, 0.1422], ["Sb", "4e", 0.3773, 0.1108, 0.882], ["Sb", "4e", 0.3956, 0.0347, 0.5936], ["Se", "4e", 0.0168, 0.0362, 0.6654], ["Se", "4e", 0.1906, 0.6454, 0.3595], ["Se", "4e", 0.2017, 0.2172, 0.8564], ["Se", "4e", 0.2321, 0.1553, 0.5717], ["Se", "4e", 0.2343, 0.5879, 0.6787], ["Se", "4e", 0.3174, 0.7301, 0.1461], ["Se", "4e", 0.3643, 0.0584, 0.0695], ["Se", "4e", 0.3978, 0.0758, 0.3967]], "relaxed_in": "r²SCAN+rVV10", "starting_structure": "a measured one from the Crystallography Open Database"}, "ground_state": {"method": "r²SCAN+rVV10", "program": "our DFT code", "energy_above_hull_meV_per_atom": 0, "magnetic_order": "none"}, "notes_on_the_results": {"notes": ["Charges from +1 to −1 were calculated, in a supercell of 112 atoms whose images lie 12.5 Å apart. There, at one mean-value k-point, away from Γ, VASP relaxed 13 defect structures with PBEsol, and then, with r²SCAN+rVV10, the best at each charge that the defect held. A relaxation stops, often at its first step in the second functional, once it is predicted to gain under 4 meV more in the first or 8 meV in the second, and that gain is counted. One that runs out of steps may have up to 50 meV left. The size correction (after Kumagai and Oba) uses a static permittivity of 17 to 50 by axis. Of three sites it is on the one that is lowest at a charge of +1, by 0.06 and 0.08 eV in PBEsol. Its other charges were started only there, and on another site its levels may differ. Of the eight sites that Se has, only three were calculated.", "VASP then ran HSE06 on four of the defect's structures and on the perfect cell, with the atoms held. Those are the states that were stable in r²SCAN or might become so, and the hybrid hasn't tested any other charge. The valence-band top is the perfect cell's highest level, moved by r²SCAN's step from its k-point to the true top, and the gap of 1.6 eV is HSE06's by our DFT code. These values leave out spin–orbit coupling, which narrows the ground state's gap by 0.07 eV.", "As the Fermi level rises through the gap, the defect's charge goes from +1 to −1. (+1/−1) lies 0.93 eV above the valence-band top and 0.71 eV below the conduction-band bottom. It takes more than one electron at once (negative U), and there the charge 0 lies 0.28 eV higher.", "Counting from the valence-band top, the study from r²SCAN+rVV10's energies, in the same gap, has (+1/−1) at 0.85 eV.", "At a charge of +1, it has 1 Sb at 2.05 Å and 1 Ba at 2.85 Å, where Se had 3 Sb at 2.62 to 3.31 Å and 2 Ba at 3.34 to 3.57 Å (of which 1 Ba is now 4.17 Å away and 2 Sb are now 3.33 to 3.85 Å away), and lies 0.7 Å off the site. At a charge of −1, it has 1 Sb at 2.20 Å and 2 Ba at 2.73 to 2.81 Å, where Se had 3 Sb at 2.62 to 3.31 Å and 2 Ba at 3.34 to 3.57 Å (of which 2 Sb are now 3.63 to 3.69 Å away), and lies 0.8 Å off the site, and one Sb atom has moved 1.1 Å towards the defect's site."], "on_the_method": {"known_error": "Twenty donors' levels were 0.13 eV from measured ones on average, but the eight deeper than 0.1 eV were 0.3 off and the worst 1.2."}}, "run_times": {"this_property": ["Our DFT code, r²SCAN single point, 2 runs (56 atoms): 21 s (8 k-points) and 43 s (24 k-points) on 16 vCPUs (AMD EPYC).", "Our DFT code, r²SCAN single point with band energies, 6 runs (56 atoms, 8 k-points): from 32 s (bands at 11 k-points) to 1.9 min (bands at 53 k-points) on 16 vCPUs (AMD EPYC), summing to 7.0 min.", "Our DFT code, r²SCAN single point with band energies (56 atoms, 16 k-points, bands at 4 k-points): 3.2 min on 4 vCPUs (Intel Xeon).", "Our DFT code, HSE06 single point with band energies (56 atoms, 4 k-points, bands at 3 k-points): 95 min on 32 vCPUs (Intel Xeon).", "Our DFT code, r²SCAN DFPT Γ-point phonons, permittivity and Born charges with their ground state (56 atoms, 12 k-points, further k-points of its own for the field's response): 17 min on 16 vCPUs (AMD EPYC).", "Our DFT code, r²SCAN DFPT Γ-point phonons with their ground state (56 atoms, 36 k-points): 32 s on one H100 GPU.", "pydefect, finite-size charge corrections, 22 runs: 2 to 4 s each on 4 vCPUs (AMD EPYC), summing to 65 s.", "Its runs, timed or not, include those on the perfect crystal, and the semilocal search for the defect's structures."]}}